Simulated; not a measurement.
{"formula": "K2BaThSe4", "space_group": "P2/m", "property": "Bader charges", "method": {"name": "r²SCAN+rVV10, with Bader's analysis of the density", "program": "our DFT code", "known_error": "In our tests on over 100 crystals, our DFT code's and VASP's mean charges of an element differed by 0.01 e in the median, and by about 0.3 e at most, in perchlorates, where our DFT code's match a calculation with all the electrons."}, "notes": ["A Bader charge is not an oxidation state: in a salt it's usually smaller, and in an alloy it also counts how the atoms share the space.", "Our own script averages the atoms' charges, and gives any maximum of the density on a bond between two like atoms of a non-metal or metalloid to those atoms.", "The values leave out spin–orbit coupling.", "The remaining notes are on the crystal's structure and ground state.", "The gap in r²SCAN+rVV10 is typically 20 to 30% too narrow, by our tests."], "values": {"mean_charges_e": {"K": 0.81, "Ba": 1.42, "Th": 2.25, "Se": -1.32}, "mean_basin_volumes_Å3": {"K": 22.5, "Ba": 27.5, "Th": 22.8, "Se": 42.7}}, "structure": {"cell": {"a": 7.912, "b": 4.468, "c": 7.948, "beta": 108.8}, "sites": [["K", "1a", 0, 0, 0], ["K", "1e", 0.5, 0.5, 0], ["Ba", "1f", 0, 0.5, 0.5], ["Th", "1g", 0.5, 0, 0.5], ["Se", "2m", 0.2729, 0, 0.7201], ["Se", "2n", 0.2849, 0.5, 0.2857]], "relaxed_in": "r²SCAN+rVV10", "starting_structure": "a calculated one from the Alexandria database"}, "ground_state": {"method": "r²SCAN+rVV10", "program": "our DFT code", "energy_above_hull_meV_per_atom": 29, "magnetic_order": "none"}, "run_times": {"this_property": ["Our DFT code, r²SCAN+rVV10 single point with Bader charges (8 atoms, 144 k-points): 46 s on 4 vCPUs (Intel Xeon)."]}}